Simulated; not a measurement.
{"formula": "MgBeO2", "space_group": "Pna2_1", "property": "point defect", "of": {"defect": "interstitial Mg"}, "method": {"name": "r²SCAN supercell at one k-point, searched from several starting structures in PBEsol, corrected for its size, and set against HSE06's band edges", "program": "VASP 6.6.1, with our DFT code for the band edges and the permittivity, and pydefect 0.10.1 for the correction"}, "notes": ["Charges from +2 to 0 were calculated, in a supercell of 128 atoms whose images lie 11.1 Å apart. There, at one mean-value k-point, away from Γ, VASP relaxed seven defect structures with PBEsol, and then, with r²SCAN, the best at each charge that the defect held. A relaxation stops, often at its first step in the second functional, once it is predicted to gain under 4 meV more in the first or 8 meV in the second, and that gain is counted. One that runs out of steps may have up to 50 meV left. The size correction (after Kumagai and Oba) uses a static permittivity of 6.5 to 7.8 by axis.", "Only its likeliest places were calculated, so a lower one may have been missed. Only the nearest neighbours are listed, so longer bonds may be left out. HSE06 often makes so wide a gap too narrow, by a few tenths of an eV or, in the widest, by over 2 eV, so levels may lie further from one edge or both than is given, and one just inside the true gap may be missed. The edges' error also passes into the formation energies of charged states, and of those with a shallow or localised carrier.", "The remaining notes are on the crystal's structure and ground state.", "The gap in r²SCAN is typically 20 to 30% too narrow, by our tests."], "caution": "Some of these results are doubtful; see the notes after them.", "structure": {"cell": {"a": 5.135, "b": 6.017, "c": 4.679}, "sites": [["Mg", "4a", 0.099, 0.1213, 0], ["Be", "4a", 0.0703, 0.6247, 0.0152], ["O", "4a", 0.0468, 0.5982, 0.3634], ["O", "4a", 0.1083, 0.1504, 0.4261]], "relaxed_in": "r²SCAN", "starting_structure": "a calculated one from the Alexandria database"}, "values": {"host_band_gap_eV": 6.55, "stable_charges": [2, 0], "further_charges_may_be_stable": true, "transition_levels": [{"charges": "+2/0", "above_valence_band_eV": 5.93, "below_conduction_band_eV": 0.63}], "formation_energy_with_fermi_level_at_valence_band_top_eV": {"+2": -4.77, "0": 7.08}, "formation_energy_with_fermi_level_in_mid_gap_eV": 1.78, "growth_for_these_energies": {"favours_the_defect": "most", "chemical_potentials_from_elements_at_0_K_eV": {"Mg": 0.0}, "in_equilibrium_with": ["the phases into which the crystal would decompose, in its place", "elemental Mg"]}, "opposite_growth": {"chemical_potentials_from_elements_at_0_K_eV": {"Mg": -4.85}, "in_equilibrium_with": ["the phases into which the crystal would decompose, in its place", "O₂ gas at 1000 K and 1 bar", "solid MgO from the Materials Project"], "adds_to_formation_energy_eV": 4.84}}, "ground_state": {"method": "r²SCAN", "program": "our DFT code", "energy_above_hull_meV_per_atom": 103, "magnetic_order": "none"}, "notes_on_the_results": {"notes": ["Aligned by the mean electrostatic potential, HSE06's valence-band top lies 0.84 eV below r²SCAN's, and its conduction-band bottom 0.15 eV above r²SCAN's, whose gap is 5.56 eV with the supercell's settings. Unless it is said below, a deep level stays put while those edges move, so its depth changes by that edge's shift.", "The level (+2/0) is where those two charges cross, but the charge +1 may be stable between them, since the search for a trapped electron found only one that has at most a quarter of its orbital on any one atom, and whose depth this method can't give. Such a carrier can still be a small polaron that one atom shares with its neighbours. By r²SCAN or r²SCAN+rVV10, with the self-interaction taken out, most that we examined had over two thirds of their orbital on seven atoms. The charge of 0 may not be stable at all, since the state at a charge of +1 may lie lower.", "At a charge of +2, it has 6 O at 1.90 to 2.13 Å and 1 Be at 2.20 Å. At a charge of 0, it has 3 O at 1.91 to 2.06 Å and 1 Be at 2.19 Å, and one Mg atom has moved 1.2 Å away from it.", "These energies put the crystal 103 meV per atom above its competing phases of other formulas, so it is taken as level with them, which narrows the chemical potentials' range or fixes them.", "No run was made at a negative charge, since the search stops where PBEsol shows no level of the defect's own for more electrons, so such a state isn't ruled out.", "These further numbers aren't settled. A state at a charge of +1 isn't counted, since a carrier might trap itself more deeply. If it is counted, then by r²SCAN's own states, at +2, +1 and 0, the metastable (+2/+1) lies 0.60 eV below the conduction-band bottom. At a charge of +1 the search for a trapped electron found one that is bound by 1.33 eV, but only 19% of it lies on its leading atom. The distortion that traps the electron costs 2.01 eV, so that its light would peak at 3.21 eV.", "O₂ is taken as no richer than at 1000 K and 1 bar, and all else is at 0 K. With the Fermi level less than 2.39 eV above the valence-band top its energy is below zero, so it would form until it had pushed the Fermi level back. No growth is in equilibrium with so unstable a crystal. Its own atoms' chemical potentials are on average 0.10 eV higher than those that are used, and one element's may be many times that, which would shift the formation energies, but not the levels."], "on_the_method": {"known_error": "This sort of defect wasn't checked systematically, but donors' levels deeper than 0.1 eV were 0.4 eV from measured ones on average, and anion vacancies' 0.6 eV; formation energies were 0.5 eV off for Schottky and Frenkel pairs, nearly all in halides, and a like calculation of neutral oxygen vacancies was 0.8 eV off."}}, "run_times": {"this_property": ["Our DFT code, r²SCAN single point (16 atoms, 72 k-points): 13 s on 4 vCPUs (Intel Xeon).", "Our DFT code, HSE06 single point with band energies (16 atoms, 36 k-points, bands at 1 k-point): 20 s on 16 vCPUs (Intel Xeon).", "Our DFT code, r²SCAN single point with band energies (16 atoms, 180 k-points, bands at 4 k-points): 17 s on 4 vCPUs (Intel Xeon).", "Our DFT code, r²SCAN DFPT Γ-point phonons, permittivity and Born charges with their ground state (16 atoms, 72 k-points, further k-points of its own for the field's response): 23 s on 16 vCPUs (AMD EPYC).", "pydefect, finite-size charge corrections, 10 runs: 2 to 4 s each on 4 vCPUs, summing to 24 s.", "Its runs, timed or not, include those on the perfect crystal, and any on an element, but not those behind its hull of competing phases."]}}